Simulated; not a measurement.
{"property": "capture of carriers at a defect's level", "host": "α-quartz SiO₂", "formula": "SiO2", "space_group": "P3_221", "defect": "S on a site of O next to Zr on a site of Si", "symbol": "S_O–Zr_Si", "level": "(+2/+1)", "method": "Every value is calculated by DFT, and not measured, in our plane-wave PAW DFT code. Each is under its method's name: the screened hybrid HSE06; DD-r²SCAN, which is r²SCAN with a share of 1/ε∞ = 0.417 of unscreened exact exchange; the middle-range hybrid HISS; or plain r²SCAN, whose gap is too narrow. The cell has 144 sites, on r²SCAN's lattice, with one mean-value k-point and smooth cutoffs centred on 510 eV (HSE06 and HISS) and 540 eV (DD-r²SCAN and r²SCAN). Each charge's start came from a search of many sites, shapes and spins in r²SCAN and HSE06, on an earlier build. HSE06 relaxed those starts. To find two states that a downhill path joins, one charge's structure is then given the other charge and relaxed. Each method relaxed both states at those spins, and followed each along the line through the minima, with closed shells kept unpolarised. Lower electronic states were searched for at both minima's structures, and not at the other points. The points take a looser SCF tolerance than the default, which moved a test's energy by under 0.2 meV. Where the carrier leaves its orbital on the defect, the difference of the two curves is extended as a straight line. Levels have Kumagai and Oba's correction (Phys. Rev. B 89, 195205), and count from that method's own band edges. The ions beyond the cell are added, as a second vibration that a point charge displaces, to the relaxation energies, Huang–Rhys factors, light, barriers and cross-sections. Cross-sections follow Alkauskas, Yan and Van de Walle (Phys. Rev. B 90, 075202), on each method's anharmonic curves. All take HSE06's electron–phonon coupling with the bands within 26 meV of the edge, uncorrected for the cell's charge, and a point charge's Sommerfeld factor at HSE06's harmonic mean mass. That analysis is by our own code. There is no spin–orbit coupling, dispersion term, vibrational entropy or narrowing of the gap by vibrations.", "lab_check": {"result": "This kind missed most of the marks that were set before it was compared with measurements. Only its levels passed. The figures are HSE06's, mostly for Si, Ge and GaN, and no gate oxide or silicon nitride was checked.", "levels": "Passed in HSE06 and DD-r²SCAN, and missed in the other two. 55 of 57 were found, and missed by 0.13 eV on average (10% of the gap), and by up to 0.67. DD-r²SCAN's missed by 0.13, HISS's by 0.18 and r²SCAN's by 0.28. Differences within a host missed by 0.14 eV, which is 90% of their mean size, though those over 0.2 eV had the right sign in 93% of pairs. The only three in oxides (Ga₂O₃ and ZnO) were all about 0.4 eV too shallow (34 to 71% of their depth). HSE06's gaps of GaN and AlN are 8% too narrow, and the other hybrids' 5 to 16% too wide. Oxides' gaps may be further off.", "relaxation_energies": "Missed. 20 were too large by 0.17 eV on average (53% of the measured mean), as an offset and not a factor, and the other hybrids' were larger still. In GaN about 0.07 eV of that comes from how the measured ones are defined. Changes within a host were good to 28%, and those over 0.1 eV had the right sign in 96% of pairs. Ten phonon energies were 37% too low, largely as they leave out the ions beyond the cell.", "light": "Missed. All 16 energies were too low, by 0.45 eV on average (17%; DD-r²SCAN's missed by 12% and HISS's by 11%) and by up to 1.3 in ZnO, though changes over 0.2 eV within a host all had the right sign. Ten widths in GaN were within 11% on average, but their order was unreliable.", "cross_sections": "Missed badly. 30 of 44 got a value. The 16 that release under three times their relaxation energy were off by a median factor of 10, and by up to 10⁵. The other 14 were off by a median factor of about 6,000, and by up to 10¹⁰ or more, nearly all too low, as were all 7 at attractive centres.", "barriers": "Missed. The cross-sections' own had a value for only 11, which missed by 0.02 eV on average, or as much as their size. Of the 16 classical barriers on the curves, 8 were under 0.1 eV, and the rest were 0.12 to 2.3 eV. So a high barrier or a small cross-section here doesn't show that the real capture is slow."}, "known_error": "A random sample, of 69 levels of 25 defects, was repeated in HSE06 in a cell about twice as large, at one k-point. In gaps over 2 eV the levels moved by 0.3% of the gap on average, the relaxation energies by 1.5% of their mean and the barriers by 5% of theirs. In narrower gaps those were 1.3%, 7% and 27%, the last mostly in a few cases. Cross-sections typically moved under twofold, but at worst by over 10⁵ (in Ge). By the later, fuller set of those repeats, about one in nine distances between the minima, and one in seven Huang–Rhys factors, moved by 10% or more. Searching 26 crossings in all coordinates changed their barriers by about 20% of their mean, and lowered 5 by over 0.1 eV. In a small cell, VASP's HSE06 repeated 172 sums of the two relaxation energies to 0.3% of their mean in the wider gaps, and to 0.5% in the narrower. In one more it ended in another electronic state, and was 55% higher. A barrier that rests on an extended curve is rough. Searching 61 defects again, with three times the random moves, found a lower state at 7 of their 183 stable charges (4%).", "definitions": "Q is the mass-weighted distance along the straight line from the higher charge's minimum (x = 0) to the lower's (x = 1). A charge's relaxation energy is its energy at the other's structure above its own minimum. Its phonon energy is from the cell's curvature along Q about that minimum, and its Huang–Rhys factor counts the phonons in its relaxation. A barrier on the curves is the least classical energy at which the two states meet, with the carrier at its band's edge. Tunnelling or a crossing off the line can make a real activation energy far lower, and a repulsive centre's field adds to it. Marcus's is (released − λ)²/4λ, for the mean relaxation energy λ, where the two are within twofold. A capture is inverted if it releases more than the final charge's relaxation energy. Light's energies are vertical ones, between the level and that band's edge. They're given where they lie in the gap and both charges keep the carrier on the defect, and don't show that it glows. A width is at half height, for a Gaussian. It takes one vibration along the line for all those in the cell, and so is narrower than they would give wherever soft and stiff ones both take part. A cross-section is for direct capture by many phonons alone, into one final structure, and is the coefficient over √(3kT/m), with the density-of-states mass. It leaves out capture through excited or hydrogen-like states, other vibrations, Auger capture and light, so a real one can be far larger. The carrier is taken to be in its band, though many oxides trap holes by themselves. A host's atom between the sites, with an empty site beside it, has sometimes just swung aside by about 1 Å, with its bonds whole. A small v is a vacancy.", "notes_with_values_in_HSE06_unless_they_name_another_method": ["Some of these results are doubtful; see the notes after them."], "band_gap_eV": {"HSE06": 7.82, "DD-r²SCAN": 10.58, "HISS": 8.97, "r²SCAN": 6.61}, "level_above_valence_band_eV": {"HSE06": 1.55, "DD-r²SCAN": 3.01, "HISS": 2.19, "r²SCAN": 0.54}, "distance_between_the_minima_u½Å": {"HSE06": 12.29, "DD-r²SCAN": 12.62, "HISS": 12.64, "r²SCAN": 12.11}, "longest_move_of_an_atom_Å": {"HSE06": 1.1, "DD-r²SCAN": 1.11, "HISS": 1.11, "r²SCAN": 1.1}, "part_of_each_relaxation_energy_from_ions_beyond_the_cell_eV": 0.33, "states": [{"charge": 2, "net_spin_μB": 0, "structure_in_HSE06": "One S lies between the sites, with 1 O at 1.76 Å, 1 Si at 2.15 Å and 1 Zr at 3.01 Å. One Zr lies between the sites, with 6 O at 1.87 to 2.52 Å and 1 S at 3.01 Å. A 4-fold site of Si is empty, 1.42 Å from the S and 1.72 Å from the Zr. A 2-fold site of O is empty, 1.03 Å from the S and 3.30 Å from the Zr. The two empty sites are 1.62 Å apart. Those two atoms are 3.01 Å apart.", "relaxation_is_a_rough_one_from_an_extended_curve_in": "r²SCAN", "relaxation_energy_eV": {"HSE06": 2.79, "DD-r²SCAN": 3.3, "HISS": 3.19, "r²SCAN": 2.23}, "phonon_energy_meV": {"HSE06": 34, "DD-r²SCAN": 35, "HISS": 34, "r²SCAN": 32}, "Huang_Rhys_factor": {"HSE06": 75.0, "DD-r²SCAN": 87.0, "HISS": 86.0, "r²SCAN": 62.0}}, {"charge": 1, "net_spin_μB": 1, "structure_in_HSE06": "One S lies 0.49 Å from a 2-fold site of O, with 1 Si at 2.13 Å and 1 Zr at 2.74 Å. One Zr lies between the sites, with 5 O at 1.90 to 2.65 Å and 1 S at 2.74 Å. A 4-fold site of Si is empty, 1.49 Å from the S and 1.27 Å from the Zr. Those two atoms are 2.74 Å apart.", "relaxation_energy_eV": {"HSE06": 3.61, "DD-r²SCAN": 4.02, "HISS": 3.9, "r²SCAN": 3.5}, "phonon_energy_meV": {"HSE06": 18, "DD-r²SCAN": 18, "HISS": 18, "r²SCAN": 17}, "Huang_Rhys_factor": {"HSE06": 190.0, "DD-r²SCAN": 210.0, "HISS": 200.0, "r²SCAN": 180.0}}], "electron_capture": {"reaction": "S_O–Zr_Si(+2) + e⁻ → S_O–Zr_Si(+1)", "centre": "attractive", "energy_released_eV": {"HSE06": 6.27, "DD-r²SCAN": 7.57, "HISS": 6.79, "r²SCAN": 6.06}, "barrier_rests_on_an_extended_curve_in": "HSE06, DD-r²SCAN, HISS and r²SCAN", "barrier_on_the_curves_eV": {"HSE06": "1.1 to 1.9, by where the extension begins", "DD-r²SCAN": "1.9 to over 2.5, by where the extension begins", "r²SCAN": "1.0 to over 2.5, by where the extension begins"}, "Marcus's_barrier_eV": {"HSE06": 0.74, "DD-r²SCAN": 1.05, "HISS": 0.74, "r²SCAN": 0.89}, "emitted_light_eV": {"HSE06": 2.66, "DD-r²SCAN": 3.55, "HISS": 2.88, "r²SCAN": 2.56}, "doubts_on_the_cross_section": "An attractive centre often captures much faster through its hydrogen-like states.", "direct_multiphonon_cross_section_at_300_K_cm²": {"HISS": 5.2e-21}, "in_HSE06": {"coupling_eV_per_u½Å": 0.033, "coupling_taken_at": "S_O–Zr_Si(+1)", "Sommerfeld_factor_at_300_K": 51.0}}, "hole_capture": {"reaction": "S_O–Zr_Si(+1) + h⁺ → S_O–Zr_Si(+2)", "centre": "repulsive", "energy_released_eV": {"HSE06": 1.55, "DD-r²SCAN": 3.01, "HISS": 2.19, "r²SCAN": 0.54}, "barrier_on_the_curves_eV": {"DD-r²SCAN": 0.05}, "Marcus's_barrier_eV": {"HSE06": 0.21, "DD-r²SCAN": 0.03, "HISS": 0.13, "r²SCAN": 0.47}, "absorbed_light_that_frees_the_carrier_eV": {"HSE06": 5.16, "DD-r²SCAN": 7.03, "HISS": 6.09, "r²SCAN": 4.04}, "doubts_on_the_cross_section": "The coupling along the line is very weak, as it is where symmetry forbids it, so other vibrations, or a band just past the edge, may carry the capture. In DD-r²SCAN the curves cross close to the minimum at which the coupling was taken, where a coupling that is linear in the move vanishes, so the cross-section may be off tenfold or more, mostly by being too small. A point charge overstates the repulsion of so heavy or weakly screened a carrier.", "direct_multiphonon_cross_section_at_300_K_cm²": {"HSE06": "under 1e-24", "DD-r²SCAN": "under 1e-24", "HISS": "under 1e-24", "r²SCAN": "under 1e-24"}, "in_HSE06": {"coupling_eV_per_u½Å": 0.004, "coupling_taken_at": "S_O–Zr_Si(+1)", "Sommerfeld_factor_at_300_K": 4.2e-10}}, "agreement_between_methods": {"the_level_lies": {"in the gap's lower half": "HSE06, DD-r²SCAN, HISS and r²SCAN"}, "the_electron's_capture_is": {"inverted": "HSE06, DD-r²SCAN, HISS and r²SCAN"}, "the_hole's_capture_is": {"not inverted": "HSE06, DD-r²SCAN, HISS and r²SCAN"}, "range_of_λ_among_the_hybrids_as_percent_of_its_mean": 13}, "atoms_in_HSE06": {"orbital_that_takes_the_carrier": "By Löwdin's projections at x = 0.5 and one k-point, which can make like atoms differ, it has 70% on S1 (mostly p) and 15% on O1 (mostly p), and 0% on the half of the atoms that is furthest from the defect.", "bonds_and_near_distances_that_change_most_Å_from_+2_to_+1": ["O1–S1 1.759 → 3.193", "O6–Zr1 2.516 → 3.512", "O5–Zr1 2.330 → 2.646", "S1–Zr1 3.008 → 2.742", "O1–Zr1 2.142 → 1.908", "O4–Zr1 2.222 → 2.336"], "columns": "atom | place at x = 0, in Å from the defect's middle | move to x = 1, in Å | moments at x = 0 and 1, in μB | Bader charges likewise", "nearest_atoms": ["S1 | -1.00 -0.49 0.09 | 0.65 -0.33 0.83 | 0.00 0.81 | -0.12 -0.67", "Zr1 | 1.35 0.99 -1.06 | -0.22 -0.30 0.25 | 0.00 0.01 | 2.71 2.67", "O1 | -0.72 1.13 -0.53 | 0.34 0.73 -0.28 | 0.00 0.00 | -1.38 -1.47", "O2 | 2.08 0.38 0.56 | 0.16 0.13 0.17 | 0.00 0.01 | -1.42 -1.47", "Si1 | -2.45 -0.08 1.63 | 0.18 -0.16 0.05 | 0.00 0.04 | 3.24 3.24", "O3 | 0.91 -0.70 -1.83 | -0.25 -0.26 0.14 | 0.00 0.03 | -1.43 -1.47", "O4 | 3.01 0.78 -2.52 | -0.20 -0.07 0.09 | 0.00 0.00 | -1.63 -1.65", "O5 | 2.82 2.79 -1.17 | -0.12 0.01 0.06 | 0.00 0.00 | -1.65 -1.67", "O6 | -0.02 2.52 -2.51 | -0.40 0.19 -0.72 | 0.00 0.00 | -1.66 -1.68"]}, "curves_in_HSE06": {"columns": "x | Q in u½Å | the cell's energy in eV above its own minimum, of S_O–Zr_Si(+2) | of S_O–Zr_Si(+1). Brackets mark a point that the curve leaves out, as one charge's electrons are changing their state there or before it, and a dash one that wasn't obtained.", "points": ["-0.29 | -3.54 | 2.647 | –", "-0.23 | -2.77 | 1.442 | –", "-0.16 | -1.96 | 0.635 | –", "-0.10 | -1.23 | 0.225 | (3.958)", "0.00 | 0.00 | 0.000 | (3.278)", "0.10 | 1.23 | 0.154 | 2.408", "0.20 | 2.46 | 0.512 | 1.689", "0.30 | 3.69 | 0.959 | 1.190", "0.40 | 4.92 | 1.418 | 0.862", "0.50 | 6.15 | 1.836 | 0.653", "0.60 | 7.38 | 2.112 | 0.515", "0.70 | 8.60 | 2.257 | 0.377", "0.80 | 9.83 | 2.332 | 0.190", "0.90 | 11.06 | 2.386 | 0.051", "1.00 | 12.29 | 2.460 | 0.000", "1.17 | 14.37 | 2.745 | 0.177", "1.30 | 16.03 | 3.230 | 0.637", "1.43 | 17.64 | 4.005 | 1.431", "1.56 | 19.23 | 5.139 | 2.628"]}, "host_crystal": {"primitive_cell_Å": ["4.9192 0.0000 0.0000", "-2.4596 4.2602 0.0000", "0.0000 0.0000 5.4160"], "supercell_matrix": [[-2, 1, 0], [-2, -3, 0], [2, 1, 2]], "nearest_image_Å": 13, "means_over_directions_in_r²SCAN": {"optical_permittivity": 2.4, "static_permittivity": 4.5, "mean_longitudinal_optical_phonon_meV": 124}, "masses_of_one_band_and_valley_in_HSE06": {"electron": {"density_of_states": 0.49, "harmonic_mean": 0.49}, "hole": {"density_of_states": 4.2, "harmonic_mean": 3.0}}}, "notes_on_the_results": {"notes_with_values_in_HSE06_unless_they_name_another_method": ["In S_O–Zr_Si(+2), S has left its site.", "In S_O–Zr_Si(+2), Zr has left its site.", "At the other charge's structure S_O–Zr_Si(+2) has a lower electronic state than the one whose values are given: by 0.66 eV in HSE06 (net spin 2 μB), 1.10 eV in DD-r²SCAN (net spin 2 μB) and 0.59 eV in HISS (net spin 0 μB).", "This S_O–Zr_Si(+1) lies 0.08 eV above the lowest that was found at that charge, and so is metastable. The level between the two charges' lowest states is at 1.47 eV from the valence band's edge.", "In S_O–Zr_Si(+1), Zr has left its site.", "In HSE06, DD-r²SCAN and r²SCAN the range of the electron's barrier includes an extension from a point at which two orbitals seem to mix, which tends to be too high.", "In HSE06, DD-r²SCAN, HISS and r²SCAN the carrier changes its orbital on the defect between the minima. The curves keep to one orbital, so barriers beyond that change are less sure.", "In HSE06, DD-r²SCAN, HISS and r²SCAN an atom moves by over 0.6 Å, so one straight vibration describes the change only roughly.", "A level that involves a strongly relaxed state can depend on the cell. "]}, "run_times": ["HSE06 relaxation and search for lower electronic states in our DFT code, 4 runs (144 atoms): 20 to 37 s each on one H100.", "HSE06 in our DFT code: both charges' relaxations, the points of both curves, and the searches for lower electronic states (144 atoms): 236 s on one H100.", "HSE06 relaxation of the perfect supercell, and band edges in the primitive cell, in our DFT code (144 atoms): 15 s on one H200.", "HSE06 electron–phonon couplings with the band edges in our DFT code (144 atoms): 106 s on one H100.", "DD-r²SCAN in our DFT code: both charges' relaxations, the points of both curves, and the searches for lower electronic states (144 atoms): 373 s on one H100.", "DD-r²SCAN relaxation of the perfect supercell, and band edges in the primitive cell, in our DFT code (144 atoms): 14 s on one H200.", "HISS in our DFT code: both charges' relaxations, the points of both curves, and the searches for lower electronic states (144 atoms): 274 s on one H100.", "HISS relaxation of the perfect supercell, and band edges in the primitive cell, in our DFT code (144 atoms): 24 s on one H200.", "r²SCAN in our DFT code: both charges' relaxations, the points of both curves, and the searches for lower electronic states (144 atoms): 760 s on 32 vCPUs (Intel Xeon 6975P-C).", "r²SCAN relaxation of the perfect supercell, and band edges in the primitive cell, in our DFT code (144 atoms): 10 s on 32 vCPUs (AMD EPYC)."]}